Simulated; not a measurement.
{"formula": "BaLaAuTe2S", "space_group": "Cmcm", "property": "electronic permittivity and Born charges", "method": {"name": "HSE06 perturbation theory, with the ions held, on the structure from r²SCAN+rVV10", "program": "dft", "known_error": "In our tests of HSE06 on 19 crystals without moments, the electronic permittivity was typically 2% from the measured one, and at worst 35% too low."}, "notes": ["The indices and the reflectance, at normal incidence, hold well below the gap and above the vibrations, and the polarisability is by Clausius and Mossotti's relation. A single permittivity is a mean over directions, and the single index and the reflectance follow from the mean electronic permittivity. The principal indices are listed lowest first, and the birefringence is their spread.", "Tensors have x along a and y in the plane of a and b, and a Born tensor is that of the atom at its site's listed position, with a row for each direction of the field.", "The values leave out spin–orbit coupling.", "The remaining notes are on the crystal's structure and ground state.", "Without spin–orbit coupling, a narrow gap in r²SCAN+rVV10 of a compound of Sb, Te, Hg or Tl can be too wide as well as too narrow."], "caution": "Some of these results are doubtful; see the notes after them.", "structure": {"cell": {"a": 4.458, "b": 14.866, "c": 10.985}, "sites": [["Ba", "4c", 0, 0.2761, 0.25], ["La", "4a", 0, 0, 0], ["Au", "4c", 0, 0.5256, 0.25], ["Te", "8f", 0, 0.3507, 0.5624], ["S", "4c", 0, 0.931, 0.25]], "relaxed_in": "r²SCAN+rVV10", "starting_structure": "a calculated one from the Open Quantum Materials Database"}, "values": {"electronic_permittivity": 7.75, "refractive_index": 2.78, "principal_refractive_indices": [2.76, 2.777, 2.813], "birefringence": 0.052, "reflectance_below_the_gap": 0.222, "electronic_polarisability_Å3_per_formula_unit": 30.1, "electronic_permittivity_tensor": [[7.91, 0, 0], [0, 7.62, 0], [0, 0, 7.71]], "born_charges_e": [{"site": "Ba", "mean": 2.97, "tensor": [[2.54, 0, 0], [0, 3.52, 0], [0, 0, 2.86]]}, {"site": "La", "mean": 3.81, "tensor": [[4.29, 0, 0], [0, 2.75, 0.96], [0, 0.45, 4.4]]}, {"site": "Au", "mean": 0.8, "tensor": [[1.12, 0, 0], [0, 0.79, 0], [0, 0, 0.5]]}, {"site": "Te", "mean": -2.35, "tensor": [[-2.49, 0, 0], [0, -2.35, 0.23], [0, 0.42, -2.19]]}, {"site": "S", "mean": -2.9, "tensor": [[-2.96, 0, 0], [0, -2.35, 0], [0, 0, -3.38]]}]}, "ground_state": {"method": "r²SCAN+rVV10", "program": "dft", "energy_above_hull_meV_per_atom": 52, "magnetic_order": "none"}, "notes_on_the_results": {"notes": ["Those differ slightly, which adds to the error of any difference between the runs, and can by itself fail a check.", "The field's k-mesh was a little too coarse. So HSE06's response is corrected by two thirds of the change that r²SCAN shows from that mesh to a converged one, since HSE06's electronic permittivity changed by about that share in our tests. Uncorrected, the mean electronic permittivity is 7.50.", "Where the gap without exact exchange is narrow or closed, as it is here, HSE06's electronic permittivity can be far off.", "The structure's stability wasn't tested in HSE06. In r²SCAN+rVV10 a vibration at Γ is imaginary, at 21i cm⁻¹."]}, "run_times": {"this_property": ["HSE06 single point (12 atoms, 24 k-points): 13 s on 16 vCPUs (Intel Xeon).", "HSE06 DFPT permittivity and Born charges with their ground state (12 atoms, 24 k-points): 14 min on 32 vCPUs (AMD EPYC).", "r²SCAN DFPT permittivity and Born charges with their ground state (12 atoms, 24 k-points): 64 s on 16 vCPUs (AMD EPYC).", "r²SCAN DFPT permittivity and Born charges with their ground state (12 atoms, 80 k-points, further k-points of its own for the field's response): 66 s on 16 vCPUs (AMD EPYC).", "Together these used 8.2 vCPU-hours."]}}